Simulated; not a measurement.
{"series": "Wet etching of Ge(GeH₃)(OH)₂–GeH₃, with no further water molecules", "what_changes": "the etchant", "about": "These values are gathered from the members' own records, and the series may have further members that aren't given here. A pair of members is compared in the methods that have both. The methods disagree on it if two put it in opposite orders, each by more than any stated margin, and it's otherwise too close to tell if one is within that margin. Signs are counted likewise. A percentage is null where the mean size is within the margin. Agreement between methods doesn't show that they're right.", "quantities": [{"quantity": "the free-energy barrier at 25 °C, in kJ/mol, as the largest rise from the separate reactants, their complex or an intermediate", "methods_and_checks": ["Each cluster is a free molecule, whose name gives the bond that breaks after a dash, or as atoms 1 and 2 of its SMILES, and one step's rate isn't a film's etch rate. The functionals' values are def2-TZVPD single points by PySCF 2.15.1, in SMD water unless another continuum is named, on B3LYP-D4's structures, which a learned potential proposed, and with B3LYP-D4's vibrations. Any CCSD(T) is Psi4 1.11's DLPNO, with MP2's correction to the basis limit and ωB97M-V's solvation. The separate reactants are the cluster alone, and the etchant with its waters, each at 1 mol/L but for water, which is pure. Every method's barrier is along the path whose top is the lowest found by ωB97M-V, though it may start from a minimum beside that path, and every method's highest free energy is on that same path, which needn't be the lowest by the other methods. These calculations missed their check against measurements. ωB97M-V's barriers are 13 kJ/mol (17%) off on average for molecules in water, and order 49 of 53 clearly different pairs rightly, but its differences are about as far off as the measured ones are large. Against films' etch rates it's 27 kJ/mol (30%) off for Si, Ge and their compounds, and 44 (54%) too low for metals' oxides. It orders only 24 of 35 clear pairs of films rightly, and wrongly makes nitride faster than silica in dilute HF, and Ge slower than Si in H₂O₂.", {"for": ["OH⁻", "F⁻", "HF₂⁻"], "about": "The continuum alone hydrates a small ion too weakly, so with few waters the separate reactants lie too high, by tens of kJ/mol where there are none, and the levels above them are too low. The barrier can still be much higher, with so little water to carry a proton or hydrate the group that leaves."}, {"for": ["OH⁻"], "about": "Water's own path also runs in such a bath, so a barrier above water's doesn't mean that this etchant slows the step."}], "members": [{"member": "water", "note": "Direct.", "ωB97M-V": 163.2, "PBE0-D3(BJ)": 163.3, "r²SCAN-D4": 157.4, "LC-ωPBE-D3(BJ)": 182.5, "ωB97M-V in C-PCM": 166.4}, {"member": "OH⁻", "note": "Associative.", "ωB97M-V": 49.6, "PBE0-D3(BJ)": 52.0, "r²SCAN-D4": 42.8, "LC-ωPBE-D3(BJ)": 55.0, "ωB97M-V in C-PCM": 40.2}, {"member": "HF", "note": "Direct.", "ωB97M-V": 179.4, "PBE0-D3(BJ)": 177.8, "r²SCAN-D4": 160.7, "LC-ωPBE-D3(BJ)": 183.9, "ωB97M-V in C-PCM": 185.8}, {"member": "F⁻", "note": "Associative.", "ωB97M-V": 71.8, "PBE0-D3(BJ)": 68.9, "r²SCAN-D4": 57.1, "LC-ωPBE-D3(BJ)": 79.4, "ωB97M-V in C-PCM": 73.6}, {"member": "HF₂⁻", "note": "Associative. Its record lists a doubt.", "ωB97M-V": 101.6, "PBE0-D3(BJ)": 103.3, "r²SCAN-D4": 96.4, "LC-ωPBE-D3(BJ)": 120.6, "ωB97M-V in C-PCM": 95.5}], "agreement": {"margin": 4.0, "all methods": {"on_each_member's_sign": {"agree": 5, "disagree": 0}, "on_each_pair's_order": {"agree": 9, "disagree": 0, "too_close_to_tell": 1}}, "PBE0-D3(BJ) against ωB97M-V": {"on_each_member's_sign": {"agree": 5, "disagree": 0}, "on_each_pair's_order": {"agree": 10, "disagree": 0}, "mean_difference": -0.06, "mean_absolute_difference_as_percent_of_the_mean_size": 1.5, "mean_absolute_difference_in_changes_between_members_as_percent_of_their_mean_size": 4.0}, "r²SCAN-D4 against ωB97M-V": {"on_each_member's_sign": {"agree": 5, "disagree": 0}, "on_each_pair's_order": {"agree": 9, "disagree": 0, "too_close_to_tell": 1}, "mean_difference": -10.2, "mean_absolute_difference_as_percent_of_the_mean_size": 9.1, "mean_absolute_difference_in_changes_between_members_as_percent_of_their_mean_size": 10.2}, "LC-ωPBE-D3(BJ) against ωB97M-V": {"on_each_member's_sign": {"agree": 5, "disagree": 0}, "on_each_pair's_order": {"agree": 9, "disagree": 0, "too_close_to_tell": 1}, "mean_difference": 11.2, "mean_absolute_difference_as_percent_of_the_mean_size": 9.9, "mean_absolute_difference_in_changes_between_members_as_percent_of_their_mean_size": 12.3}, "ωB97M-V in C-PCM against ωB97M-V": {"on_each_member's_sign": {"agree": 5, "disagree": 0}, "on_each_pair's_order": {"agree": 10, "disagree": 0}, "mean_difference": -0.82, "mean_absolute_difference_as_percent_of_the_mean_size": 4.8, "mean_absolute_difference_in_changes_between_members_as_percent_of_their_mean_size": 11.7}}}, {"quantity": "the path's highest free energy above the separate reactants at 25 °C, in kJ/mol", "methods_and_checks": ["Each cluster is a free molecule, whose name gives the bond that breaks after a dash, or as atoms 1 and 2 of its SMILES, and one step's rate isn't a film's etch rate. The functionals' values are def2-TZVPD single points by PySCF 2.15.1, in SMD water unless another continuum is named, on B3LYP-D4's structures, which a learned potential proposed, and with B3LYP-D4's vibrations. Any CCSD(T) is Psi4 1.11's DLPNO, with MP2's correction to the basis limit and ωB97M-V's solvation. The separate reactants are the cluster alone, and the etchant with its waters, each at 1 mol/L but for water, which is pure. Every method's barrier is along the path whose top is the lowest found by ωB97M-V, though it may start from a minimum beside that path, and every method's highest free energy is on that same path, which needn't be the lowest by the other methods. These calculations missed their check against measurements. ωB97M-V's barriers are 13 kJ/mol (17%) off on average for molecules in water, and order 49 of 53 clearly different pairs rightly, but its differences are about as far off as the measured ones are large. Against films' etch rates it's 27 kJ/mol (30%) off for Si, Ge and their compounds, and 44 (54%) too low for metals' oxides. It orders only 24 of 35 clear pairs of films rightly, and wrongly makes nitride faster than silica in dilute HF, and Ge slower than Si in H₂O₂.", {"for": ["OH⁻", "F⁻", "HF₂⁻"], "about": "The continuum alone hydrates a small ion too weakly, so with few waters the separate reactants lie too high, by tens of kJ/mol where there are none, and the levels above them are too low. The barrier can still be much higher, with so little water to carry a proton or hydrate the group that leaves."}, {"for": ["OH⁻"], "about": "Water's own path also runs in such a bath, so a barrier above water's doesn't mean that this etchant slows the step."}], "members": [{"member": "water", "ωB97M-V": 163.2, "PBE0-D3(BJ)": 163.3, "r²SCAN-D4": 157.4, "LC-ωPBE-D3(BJ)": 182.5, "ωB97M-V in C-PCM": 166.4}, {"member": "OH⁻", "ωB97M-V": 26.8, "PBE0-D3(BJ)": 21.4, "r²SCAN-D4": 5.6, "LC-ωPBE-D3(BJ)": 33.2, "ωB97M-V in C-PCM": -8.4}, {"member": "HF", "ωB97M-V": 175.9, "PBE0-D3(BJ)": 170.4, "r²SCAN-D4": 152.7, "LC-ωPBE-D3(BJ)": 179.0, "ωB97M-V in C-PCM": 183.4}, {"member": "F⁻", "ωB97M-V": 46.4, "PBE0-D3(BJ)": 42.9, "r²SCAN-D4": 22.7, "LC-ωPBE-D3(BJ)": 59.1, "ωB97M-V in C-PCM": 41.5}, {"member": "HF₂⁻", "ωB97M-V": 101.6, "PBE0-D3(BJ)": 103.3, "r²SCAN-D4": 93.5, "LC-ωPBE-D3(BJ)": 120.6, "ωB97M-V in C-PCM": 95.5}], "agreement": {"margin": 4.0, "all methods": {"on_each_member's_sign": {"agree": 4, "disagree": 1}, "on_each_pair's_order": {"agree": 9, "disagree": 1}}, "PBE0-D3(BJ) against ωB97M-V": {"on_each_member's_sign": {"agree": 5, "disagree": 0}, "on_each_pair's_order": {"agree": 10, "disagree": 0}, "mean_difference": -2.52, "mean_absolute_difference_as_percent_of_the_mean_size": 3.2, "mean_absolute_difference_in_changes_between_members_as_percent_of_their_mean_size": 4.8}, "r²SCAN-D4 against ωB97M-V": {"on_each_member's_sign": {"agree": 5, "disagree": 0}, "on_each_pair's_order": {"agree": 9, "disagree": 1}, "mean_difference": -16.4, "mean_absolute_difference_as_percent_of_the_mean_size": 16.0, "mean_absolute_difference_in_changes_between_members_as_percent_of_their_mean_size": 12.3}, "LC-ωPBE-D3(BJ) against ωB97M-V": {"on_each_member's_sign": {"agree": 5, "disagree": 0}, "on_each_pair's_order": {"agree": 9, "disagree": 0, "too_close_to_tell": 1}, "mean_difference": 12.1, "mean_absolute_difference_as_percent_of_the_mean_size": 11.8, "mean_absolute_difference_in_changes_between_members_as_percent_of_their_mean_size": 10.8}, "ωB97M-V in C-PCM against ωB97M-V": {"on_each_member's_sign": {"agree": 4, "disagree": 1}, "on_each_pair's_order": {"agree": 10, "disagree": 0}, "mean_difference": -7.1, "mean_absolute_difference_as_percent_of_the_mean_size": 11.1, "mean_absolute_difference_in_changes_between_members_as_percent_of_their_mean_size": 22.8}}}, {"quantity": "the free energy of the whole reaction with the neutral reagent, between separate molecules with no explicit water at 25 °C, in kJ/mol", "methods_and_checks": ["Each cluster is a free molecule, whose name gives the bond that breaks after a dash, or as atoms 1 and 2 of its SMILES, and one step's rate isn't a film's etch rate. The functionals' values are def2-TZVPD single points by PySCF 2.15.1, in SMD water unless another continuum is named, on B3LYP-D4's structures, which a learned potential proposed, and with B3LYP-D4's vibrations. Any CCSD(T) is Psi4 1.11's DLPNO, with MP2's correction to the basis limit and ωB97M-V's solvation. The separate reactants are the cluster alone, and the etchant with its waters, each at 1 mol/L but for water, which is pure.", "Against eight measured equilibria, ωB97M-V's net reactions are 28 kJ/mol (109%) too favourable for the four in which HF replaces a borate's OH, and 6 (47%) off on average for the rest.", {"for": ["HF"], "about": "Against the NBS tables (Wagman et al., J. Phys. Chem. Ref. Data 11, Suppl. 2, 1982), ωB97M-V in SMD hydrates a lone HF 14 kJ/mol (43%) too weakly, and a water 4 kJ/mol (16%) too strongly, which by itself makes the side with HF too high."}], "members": [{"member": "water", "ωB97M-V": -26.6, "PBE0-D3(BJ)": -15.2, "r²SCAN-D4": -27.3, "LC-ωPBE-D3(BJ)": -22.6, "CCSD(T)": -22.3, "ωB97M-V in C-PCM": -28.3}, {"member": "HF", "ωB97M-V": -57.6, "PBE0-D3(BJ)": -43.6, "r²SCAN-D4": -58.6, "LC-ωPBE-D3(BJ)": -52.6, "CCSD(T)": -48.6, "ωB97M-V in C-PCM": -55.9}], "agreement": {"margin": 4.0, "all methods": {"on_each_member's_sign": {"agree": 2, "disagree": 0}, "on_each_pair's_order": {"agree": 1, "disagree": 0}}, "PBE0-D3(BJ) against ωB97M-V": {"on_each_member's_sign": {"agree": 2, "disagree": 0}, "on_each_pair's_order": {"agree": 1, "disagree": 0}, "mean_difference": 12.7, "mean_absolute_difference_as_percent_of_the_mean_size": 30.2, "mean_absolute_difference_in_changes_between_members_as_percent_of_their_mean_size": 8.4}, "r²SCAN-D4 against ωB97M-V": {"on_each_member's_sign": {"agree": 2, "disagree": 0}, "on_each_pair's_order": {"agree": 1, "disagree": 0}, "mean_difference": -0.85, "mean_absolute_difference_as_percent_of_the_mean_size": 2.0, "mean_absolute_difference_in_changes_between_members_as_percent_of_their_mean_size": 1.0}, "LC-ωPBE-D3(BJ) against ωB97M-V": {"on_each_member's_sign": {"agree": 2, "disagree": 0}, "on_each_pair's_order": {"agree": 1, "disagree": 0}, "mean_difference": 4.5, "mean_absolute_difference_as_percent_of_the_mean_size": 10.7, "mean_absolute_difference_in_changes_between_members_as_percent_of_their_mean_size": 3.2}, "CCSD(T) against ωB97M-V": {"on_each_member's_sign": {"agree": 2, "disagree": 0}, "on_each_pair's_order": {"agree": 1, "disagree": 0}, "mean_difference": 6.65, "mean_absolute_difference_as_percent_of_the_mean_size": 15.8, "mean_absolute_difference_in_changes_between_members_as_percent_of_their_mean_size": 15.2}, "ωB97M-V in C-PCM against ωB97M-V": {"on_each_member's_sign": {"agree": 2, "disagree": 0}, "on_each_pair's_order": {"agree": 1, "disagree": 0}, "mean_difference": 0.0, "mean_absolute_difference_as_percent_of_the_mean_size": 4.0, "mean_absolute_difference_in_changes_between_members_as_percent_of_their_mean_size": 11.0}}}]}